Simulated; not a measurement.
{"material": "Ba on 6H-SiC(000-1)", "family": "contacts to silicon carbide", "design": {"semiconductor": "6H-SiC", "face": "(000-1)", "contact": "Ba"}, "name": "Ba on 6H-SiC(000-1)", "semiconductor": "6H-SiC", "semiconductor_face": "(000-1)", "contact": "Ba", "contact_structure": "bcc", "contact_space_group": "Im-3m", "spin": "none, so any magnetic order is left out", "terminating_element": null, "segregated_element": null, "method": "Periodic cells of alternating semiconductor and contact, each with two interfaces and its own orientation of the contact, which takes the strain. The learned potential PET-MAD chose each cell's endings and arrangement. Our DFT code then relaxed all but the semiconductor's middle in r²SCAN (PAW, 480 eV). A barrier joins r²SCAN's Fermi level to the bulk's HSE06 band edges through the electrostatic potential in that middle, with spin–orbit coupling in the valence edge. It is the named face's, and the interface energy is the mean of that face's and the opposite one's. The interface energy is against the bulk semiconductor and the strained contact, whose strain energy is the learned potential's, at the chemical potentials given, which are in the middle of any range that is left free, and against the pure element for any added atoms. That with no reservoir has each cell at the potentials that favour it least, of those that the two crystals allow. A relaxation has settled once its forces are under 0.12 eV/Å and the next step promises under 0.03 eV, or once they are under 0.35 eV/Å and two steps have gained under 0.03 eV.", "check_against_measurements": {"summary": "This method failed its comparison with measurements on such contacts. Against 8 published barriers of cleanly laid or reacted contacts on bare 6H-SiC, it was 0.39 eV off (root mean square), and 0.18 eV too high on average. Seven more, on oxygen-covered 3C-SiC, were 0.71 eV too low. Over all 15, the difference between two contacts was 0.51 eV off, which is worse than the 0.41 eV of predicting none, and had the right sign in only 12 of 23 pairs that differ by 0.2 eV or more. Most compounds, and interface energies, are unchecked. The calculated gaps are 0.11 to 0.14 eV under the measured ones in Hara's thesis (Kyoto University). So these values are this method's, and aren't known to be a real contact's.", "properties": {}}, "notes": ["on this polar face the barrier is rough, as the potential's slope in the semiconductor's middle is followed in a straight line to the face", "every interface is clean and at 0 K; the search lets the outer 3 to 4 Å of each crystal mix, which for a reactive metal can take up most or all of the contact, as that may be only 11 Å thick", "the search is short and can miss the lowest arrangement, and the barriers have no image lowering or band bending", "the k-mesh is shifted to leave out the zone's centre, so states at a band's very edge aren't sampled; a negative barrier means that the Fermi level lies in the band, and its size is rough", "VASP supplied the band edges' small steps from the k-mesh to the true extrema, and the spin–orbit shift", "the search could add or remove outer atoms, so the element that meets the contact needn't be the one that usually ends this face"], "caution": "Some of these results are doubtful; see the notes after them.", "electron_barrier_eV": 2.26, "hole_barrier_eV": 0.65, "hse06_band_gap_eV": 2.91, "interface_energy_J_per_m2": 1.35, "interface_energy_with_no_reservoir_J_per_m2": 1.74, "values_are": "means over the cells", "cells_without_a_result": 0, "barrier_standard_error_eV": 0.27, "barrier_standard_error_is": "from the 0.27 eV by which such a contact's cells usually scatter", "chemical_potentials_against_the_elements_eV": {"Si": -0.36, "C": -0.36, "Ba": 0.0}, "cells": [{"contact_face": "(110)", "contact_strains_percent": [5.2, -3.4], "area_angstrom2": 73.8, "formula": "C72Ba20Si82", "electron_barrier_eV": 2.26, "hole_barrier_eV": 0.65, "interface_energy_J_per_m2": 1.35, "rough_electron_barrier_at_the_opposite_face_eV": 0.74, "k_mesh": [4, 4, 1], "largest_force_eV_per_angstrom": 0.175, "relaxation_settled": true, "thickest_mixed_layer_angstrom": 3.5, "contact_atoms": 20, "contact_atoms_over_3.6_angstrom_from_the_semiconductors": 8, "structure_from_the_learned_potential": {"lattice_angstrom": [[6.153, 5.329, 0.0], [-4.615, 7.993, 0.0], [4.212, -2.303, 39.861]], "species": ["Ba", "Ba", "Ba", "Ba", "Si", "Si", "Si", "Si", "Si", "Si", "Si", "Si", "Si", "Si", "Si", "C", "C", "C", "C", "C", "C", "C", "C", "C", "Si", "Si", "Si", "Si", "Si", "Si", "Si", "Si", "Si", "C", "C", "C", "C", "C", "C", "C", "C", "C", "Si", "Si", "Si", "Si", "Si", "Si", "Si", "Si", "Si", "C", "C", "C", "C", "C", "C", "C", "C", "C", "Si", "Si", "Si", "Si", "Si", "Si", "Si", "Si", "Si", "C", "C", "C", "C", "C", "C", "C", "C", "C", "Si", "Si", "Si", "Si", "Si", "Si", "Si", "Si", "Si", "C", "C", "C", "C", "C", "C", "C", "C", "C", "Si", "Si", "Si", "Si", "Si", "Si", "Si", "Si", "Si", "C", "C", "C", "C", "C", "C", "C", "C", "C", "Si", "Si", "Si", "Si", "Si", "Si", "Si", "Si", "Si", "C", "C", "C", "C", "C", "C", "C", "C", "C", "Si", "Si", "Si", "Si", "Si", "Si", "Si", "Si", "Si", "C", "C", "C", "C", "C", "C", "C", "C", "C", "Si", "Si", "Si", "Si", "Si", "Si", "Si", "Ba", "Ba", "Ba", "Ba", "Si", "Ba", "Ba", "Ba", "Ba", "Ba", "Ba", "Ba", "Ba", "Ba", "Ba", "Ba", "Ba"], "cartesian_positions_angstrom": [[0.97, 8.697, -13.285], [-1.13, 5.524, -13.338], [1.188, 1.234, -13.34], [3.291, 4.709, -13.224], [4.425, 7.854, -12.368], [1.632, 11.624, -12.271], [-1.515, 9.792, -10.582], [0.024, 7.109, -10.524], [1.502, 4.44, -10.497], [-3.136, 7.071, -10.365], [-0.109, 1.825, -10.376], [-1.558, 4.318, -10.37], [3.119, 7.129, -10.357], [1.556, 9.87, -10.275], [4.705, 4.416, -10.264], [-3.104, 8.9, -9.925], [-1.546, 6.182, -9.897], [-0.001, 8.901, -9.853], [3.086, 3.556, -9.851], [1.55, 6.222, -9.827], [0.008, 3.558, -9.716], [3.044, 8.892, -9.695], [4.611, 6.193, -9.689], [1.565, 11.565, -9.538], [-3.085, 8.893, -7.933], [-0.003, 8.887, -7.918], [-1.537, 6.202, -7.921], [1.542, 6.219, -7.908], [3.078, 3.553, -7.909], [0.003, 3.556, -7.848], [3.068, 8.885, -7.816], [4.614, 6.211, -7.814], [1.55, 11.554, -7.718], [-1.547, 7.99, -7.326], [1.549, 2.66, -7.281], [0.004, 5.342, -7.278], [1.521, 7.99, -7.263], [3.067, 5.32, -7.258], [-0.017, 10.649, -7.243], [4.614, 7.995, -7.235], [0.015, 0.027, -7.216], [-3.05, 5.327, -7.212], [3.094, 10.658, -5.325], [-1.54, 7.993, -5.38], [-0.012, 10.651, -5.343], [4.616, 7.995, -5.339], [0.003, 5.336, -5.362], [1.531, 7.991, -5.356], [0.01, 0.015, -5.328], [1.546, 2.662, -5.363], [3.072, 5.325, -5.353], [1.538, 11.545, -4.725], [-3.066, 8.885, -4.724], [3.074, 3.553, -4.721], [3.073, 8.878, -4.718], [-1.529, 6.225, -4.724], [-0.006, 8.876, -4.729], [4.613, 6.217, -4.719], [0.005, 3.555, -4.731], [1.539, 6.217, -4.726], [1.538, 11.546, -2.831], [-3.077, 8.882, -2.831], [3.077, 3.553, -2.831], [3.077, 8.882, -2.831], [-1.538, 6.217, -2.831], [0.0, 8.882, -2.831], [4.615, 6.217, -2.831], [0.0, 3.553, -2.831], [1.538, 6.217, -2.831], [4.615, 4.441, -2.204], [0.0, 1.776, -2.204], [1.538, 4.441, -2.204], [1.538, 9.77, -2.204], [-3.077, 7.105, -2.204], [-1.538, 9.77, -2.204], [3.077, 7.105, -2.204], [-1.538, 4.441, -2.204], [0.0, 7.105, -2.204], [4.615, 4.441, -0.317], [0.0, 1.776, -0.317], [1.538, 4.441, -0.317], [1.538, 9.77, -0.317], [-3.077, 7.105, -0.317], [-1.538, 9.77, -0.317], [3.077, 7.105, -0.317], [-1.538, 4.441, -0.317], [0.0, 7.105, -0.317], [3.077, 10.658, 0.307], [-1.538, 7.993, 0.307], [0.0, 10.658, 0.307], [4.615, 7.993, 0.307], [0.0, 5.329, 0.307], [1.538, 7.993, 0.307], [0.0, 0.0, 0.307], [1.538, 2.664, 0.307], [3.077, 5.329, 0.307], [3.077, 10.658, 2.2], [-1.538, 7.993, 2.2], [0.0, 10.658, 2.2], [4.615, 7.993, 2.2], [0.0, 5.329, 2.2], [1.538, 7.993, 2.2], [0.0, 0.0, 2.2], [1.538, 2.664, 2.2], [3.077, 5.329, 2.2], [4.615, 4.441, 2.831], [0.0, 1.776, 2.831], [1.538, 4.441, 2.831], [1.538, 9.77, 2.831], [-3.077, 7.105, 2.831], [-1.538, 9.77, 2.831], [3.077, 7.105, 2.831], [-1.538, 4.441, 2.831], [0.0, 7.105, 2.831], [4.62, 4.452, 4.729], [0.006, 1.758, 4.73], [1.54, 4.446, 4.709], [1.532, 9.765, 4.742], [-3.089, 7.101, 4.724], [-1.537, 9.756, 4.729], [3.084, 7.105, 4.725], [-1.545, 4.43, 4.71], [0.007, 7.114, 4.72], [1.523, 11.543, 5.366], [-3.067, 8.867, 5.372], [3.078, 3.552, 5.314], [3.082, 8.873, 5.348], [-1.538, 6.214, 5.305], [-0.009, 8.88, 5.386], [4.615, 6.229, 5.389], [0.001, 3.542, 5.312], [1.546, 6.219, 5.33], [3.075, 3.551, 7.178], [-1.538, 6.199, 7.17], [0.006, 3.544, 7.178], [1.554, 6.28, 7.231], [3.035, 8.85, 7.261], [1.51, 11.595, 7.291], [-3.102, 8.824, 7.302], [0.03, 8.846, 7.325], [4.656, 6.22, 7.332], [0.024, 5.319, 7.734], [3.068, 10.652, 7.772], [1.543, 2.661, 7.794], [3.061, 5.317, 7.836], [1.547, 7.989, 7.892], [-0.043, 10.665, 7.901], [-0.003, 0.001, 7.918], [-1.531, 7.923, 7.921], [-1.516, 2.721, 7.922], [-0.068, 5.276, 9.575], [-2.841, 5.351, 9.6], [1.693, 2.854, 9.646], [2.89, 5.02, 9.69], [-0.413, 10.826, 9.769], [-1.49, 7.418, 9.785], [-1.388, 3.234, 9.795], [-0.023, 0.192, 10.732], [1.569, 8.044, 10.843], [-1.46, 5.38, 12.35], [2.579, 3.688, 12.456], [0.894, 6.393, 14.456], [-2.164, 7.886, 15.525], [-0.102, 3.95, 16.162], [1.518, 9.298, 15.646], [3.655, 5.502, 16.1], [2.335, 11.65, 19.386], [4.618, 7.758, 19.704], [0.509, 6.73, 19.358], [2.751, 2.55, 19.454], [1.393, 9.244, 22.716], [3.666, 5.186, 22.685], [-0.37, 4.176, 23.374], [-2.607, 8.202, 23.429]]}, "structure_relaxed_in_r2scan": {"lattice_angstrom": [[6.153, 5.329, 0.0], [-4.615, 7.993, 0.0], [4.122, -2.093, 39.926]], "species": ["Ba", "Ba", "Ba", "Ba", "Si", "Si", "Si", "Si", "Si", "Si", "Si", "Si", "Si", "Si", "Si", "C", "C", "C", "C", "C", "C", "C", "C", "C", "Si", "Si", "Si", "Si", "Si", "Si", "Si", "Si", "Si", "C", "C", "C", "C", "C", "C", "C", "C", "C", "Si", "Si", "Si", "Si", "Si", "Si", "Si", "Si", "Si", "C", "C", "C", "C", "C", "C", "C", "C", "C", "Si", "Si", "Si", "Si", "Si", "Si", "Si", "Si", "Si", "C", "C", "C", "C", "C", "C", "C", "C", "C", "Si", "Si", "Si", "Si", "Si", "Si", "Si", "Si", "Si", "C", "C", "C", "C", "C", "C", "C", "C", "C", "Si", "Si", "Si", "Si", "Si", "Si", "Si", "Si", "Si", "C", "C", "C", "C", "C", "C", "C", "C", "C", "Si", "Si", "Si", "Si", "Si", "Si", "Si", "Si", "Si", "C", "C", "C", "C", "C", "C", "C", "C", "C", "Si", "Si", "Si", "Si", "Si", "Si", "Si", "Si", "Si", "C", "C", "C", "C", "C", "C", "C", "C", "C", "Si", "Si", "Si", "Si", "Si", "Si", "Si", "Ba", "Ba", "Ba", "Ba", "Si", "Ba", "Ba", "Ba", "Ba", "Ba", "Ba", "Ba", "Ba", "Ba", "Ba", "Ba", "Ba"], "cartesian_positions_angstrom": [[0.964, 8.727, -13.308], [-1.186, 5.595, -13.314], [1.231, 1.202, -13.3], [3.278, 4.774, -13.162], [4.443, 7.93, -12.313], [1.6, 11.594, -12.243], [-1.504, 9.796, -10.6], [0.019, 7.114, -10.575], [1.486, 4.421, -10.508], [-3.143, 7.067, -10.395], [-0.127, 1.83, -10.373], [-1.558, 4.298, -10.359], [3.114, 7.129, -10.363], [1.559, 9.875, -10.288], [4.71, 4.416, -10.267], [-3.111, 8.904, -9.933], [-1.545, 6.17, -9.917], [0.008, 8.904, -9.855], [3.094, 3.561, -9.849], [1.543, 6.218, -9.838], [0.004, 3.55, -9.691], [3.037, 8.888, -9.682], [4.604, 6.19, -9.681], [1.57, 11.565, -9.533], [-3.089, 8.895, -7.944], [0.003, 8.888, -7.93], [-1.535, 6.196, -7.936], [1.544, 6.221, -7.92], [3.084, 3.557, -7.917], [0.007, 3.556, -7.84], [3.061, 8.885, -7.813], [4.612, 6.207, -7.812], [1.551, 11.553, -7.724], [-1.547, 7.989, -7.338], [1.553, 2.659, -7.276], [0.004, 5.343, -7.273], [1.52, 7.99, -7.254], [3.065, 5.322, -7.249], [-0.015, 10.649, -7.236], [4.611, 7.994, -7.224], [0.014, 0.026, -7.208], [-3.05, 5.328, -7.207], [3.093, 10.658, -5.329], [-1.542, 7.992, -5.384], [-0.013, 10.651, -5.345], [4.612, 7.993, -5.337], [0.002, 5.338, -5.362], [1.528, 7.99, -5.355], [0.008, 0.016, -5.329], [1.548, 2.661, -5.363], [3.069, 5.324, -5.352], [1.538, 11.546, -4.726], [-3.066, 8.884, -4.726], [3.074, 3.553, -4.722], [3.071, 8.879, -4.719], [-1.531, 6.226, -4.727], [-0.008, 8.876, -4.732], [4.611, 6.216, -4.718], [0.004, 3.555, -4.735], [1.538, 6.218, -4.726], [1.538, 11.546, -2.831], [-3.077, 8.882, -2.831], [3.077, 3.553, -2.831], [3.077, 8.882, -2.831], [-1.538, 6.217, -2.831], [0.0, 8.882, -2.831], [4.615, 6.217, -2.831], [0.0, 3.553, -2.831], [1.538, 6.217, -2.831], [4.615, 4.441, -2.204], [0.0, 1.776, -2.204], [1.538, 4.441, -2.204], [1.538, 9.77, -2.204], [-3.077, 7.105, -2.204], [-1.538, 9.77, -2.204], [3.077, 7.105, -2.204], [-1.538, 4.441, -2.204], [0.0, 7.105, -2.204], [4.615, 4.441, -0.317], [0.0, 1.776, -0.317], [1.538, 4.441, -0.317], [1.538, 9.77, -0.317], [-3.077, 7.105, -0.317], [-1.538, 9.77, -0.317], [3.077, 7.105, -0.317], [-1.538, 4.441, -0.317], [0.0, 7.105, -0.317], [3.077, 10.658, 0.307], [-1.538, 7.993, 0.307], [0.0, 10.658, 0.307], [4.615, 7.993, 0.307], [0.0, 5.329, 0.307], [1.538, 7.993, 0.307], [0.0, 0.0, 0.307], [1.538, 2.664, 0.307], [3.077, 5.329, 0.307], [3.077, 10.658, 2.2], [-1.538, 7.993, 2.2], [0.0, 10.658, 2.2], [4.615, 7.993, 2.2], [0.0, 5.329, 2.2], [1.538, 7.993, 2.2], [0.0, 0.0, 2.2], [1.538, 2.664, 2.2], [3.077, 5.329, 2.2], [4.615, 4.441, 2.831], [0.0, 1.776, 2.831], [1.538, 4.441, 2.831], [1.538, 9.77, 2.831], [-3.077, 7.105, 2.831], [-1.538, 9.77, 2.831], [3.077, 7.105, 2.831], [-1.538, 4.441, 2.831], [0.0, 7.105, 2.831], [4.619, 4.456, 4.729], [-0.0, 1.76, 4.732], [1.535, 4.451, 4.71], [1.528, 9.769, 4.747], [-3.092, 7.104, 4.727], [-1.54, 9.758, 4.731], [3.08, 7.109, 4.727], [-1.55, 4.43, 4.713], [0.004, 7.118, 4.723], [1.523, 11.545, 5.366], [-3.07, 8.87, 5.372], [3.075, 3.556, 5.304], [3.077, 8.877, 5.351], [-1.54, 6.216, 5.306], [-0.015, 8.884, 5.386], [4.608, 6.231, 5.381], [-0.002, 3.543, 5.307], [1.539, 6.223, 5.327], [3.066, 3.563, 7.163], [-1.55, 6.207, 7.167], [-0.004, 3.549, 7.17], [1.54, 6.29, 7.223], [3.028, 8.856, 7.263], [1.505, 11.602, 7.29], [-3.113, 8.828, 7.3], [0.02, 8.851, 7.328], [4.644, 6.222, 7.324], [0.009, 5.323, 7.736], [3.065, 10.656, 7.791], [1.537, 2.668, 7.784], [3.044, 5.329, 7.825], [1.54, 7.994, 7.902], [-0.052, 10.678, 7.897], [-0.016, 0.007, 7.918], [-1.539, 7.926, 7.932], [-1.519, 2.719, 7.915], [-0.018, 5.261, 9.577], [-2.902, 5.337, 9.622], [1.674, 2.811, 9.626], [2.837, 5.114, 9.678], [-0.436, 10.872, 9.742], [-1.473, 7.413, 9.797], [-1.383, 3.197, 9.786], [-0.105, 0.194, 10.766], [1.565, 8.057, 10.881], [-1.5, 5.35, 12.3], [2.506, 3.665, 12.387], [0.954, 6.403, 14.311], [-2.014, 7.818, 15.541], [0.018, 4.046, 16.194], [1.658, 9.258, 15.701], [3.827, 5.6, 15.791], [2.492, 11.515, 19.411], [4.711, 7.494, 19.581], [0.605, 6.773, 19.477], [2.928, 2.671, 19.481], [1.47, 9.196, 22.843], [3.772, 5.138, 22.734], [-0.489, 4.211, 23.276], [-2.59, 8.296, 23.394]]}}], "notes_on_the_results": {"notes": ["in its cell the two crystals have mixed, so the interface isn't abrupt: the barrier there is that of the mixed layer found, and not of the contact's own crystal and face, and the interface energy includes the heat of that reaction, as far as this thin cell and short search let it go", "the search could add or remove atoms at the chemical potentials given, as if from a reservoir, and the interface energy includes what that gained; had the two crystals been their only source, with pure elements left over, the same cells would give 1.74 J/m², or less if those elements reacted in turn"]}, "run_times": ["structure search with the learned potential PET-MAD, 3 runs (84 to 174 atoms): 601 to 725 s each on 16 vCPUs (AMD EPYC).", "r²SCAN relaxation in our DFT code (174 atoms): 203 s on 16 vCPUs (AMD EPYC).", "r²SCAN single point in our DFT code (174 atoms): 996 s on 16 vCPUs (Intel Xeon)."]}